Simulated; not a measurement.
{"material": "amorphous As₂₉Ge₂₇Te₄₄", "family": "selector and phase-change alloys", "design": {"base": "Te", "second": "As", "second_percent": 29, "third": "Ge", "third_percent": 27, "fourth": null, "fourth_percent": 0}, "nominal_atomic_percent": {"As": 29.0, "Ge": 27.0, "Te": 44.0}, "method": "One cell of this glass, which learned potentials quenched from the melt and DFT then relaxed. One cell's values scatter about the glass's. The melts were cooled under a load, which was chosen to bring six trial glasses near their measured densities. So fast a quench leaves more disorder than a real glass has, and the composition may really crystallise or unmix. VASP then calculated the cells in r²SCAN+rVV10 at one k-point, without spin. A cell counts as relaxed if no force is over 0.15 eV/Å. A learned potential proposes how the ions follow a strain or a field, and directions in which it slides are pinned. That can leave one cell's modulus a fifth too high. The moduli are Voigt's averages, an upper bound. Neighbours are counted within 0.4 Å of the sum of their covalent radii but not across four-membered rings, and their means are over the atoms. The mean bond length averages each kind of bond's median. The formation energy is from the elements' crystals and molecules, whose runs had their own cutoff and k-meshes, with no correction. The electrons' responses are plain r²SCAN's. The spectrum is of independent electrons on a finer mesh, with the empty bands raised by HSE06's shift. Tauc's line is fitted where α is 100,000 to 400,000 per cm. The index is at 1550 nm, from that spectrum alone. The index leaves out the defects' absorption, below the Tauc gap or under 0.25 eV in r²SCAN. A nearly gapless cell's index can be a fifth from the others'.", "check_against_measurements": {"summary": "Against measurements on chalcogenide films and glasses, this method's mean error, and its root-mean-square error in a change, were: density 3% low and 4% (32 cases, and 1 with no value); Young's modulus 14% low and 20% (32 cases); index 7% high and 11% (18 cases); dielectric constant κ 4% high and 24% (8 cases, and 2 with no value); Tauc gap 22% low and 29% (27 cases). Over amorphous materials of all sorts, they were 1% high and 2% for 50 bond lengths, and 1% high and 13% for 53 coordination numbers. Between like materials the Tauc gap did no better than predicting no change. There were too few cases to judge dielectric constant κ. No formation energy or thermal conductivity was compared.", "properties": {"density": {"bar": "met", "least_change_taken_as_resolved": "10%"}, "Young's modulus": {"bar": "missed, with an error in a change of 20%, against a bar of 13% and 44% for predicting no change", "least_change_taken_as_resolved": "22%"}, "refractive index": {"bar": "missed, with an error in a change of 11%, against a bar of 3.5% and 22% for predicting no change", "least_change_taken_as_resolved": "13%"}, "mean bond length": {"bar": "missed, with an error in a change of 2.7% among films, against a bar of 2% and 22% for predicting no change", "least_change_taken_as_resolved": "4%"}, "mean coordination number": {"bar": "missed, with an error in a change of 13% (15% among films), against a bar of 10% and 69% for predicting no change", "least_change_taken_as_resolved": "17%"}}, "failed": {"Tauc gap, between like materials": "an error in a change of 29%, against a bar of 9% and 24% for predicting no change"}}, "atoms_in_the_cell": {"As": 28, "Ge": 26, "Te": 43}, "density_g_per_cm3": 5.359, "youngs_modulus_gpa": 24.993, "mean_coordination": 2.784, "mean_bond_length_angstrom": 2.612, "formation_energy_ev_per_atom": 0.076, "static_dielectric_constant": 24.135, "refractive_index": 4.575, "tauc_gap_ev": 0.647, "bulk_modulus_gpa": 18.974, "shear_modulus_gpa": 9.759, "electronic_dielectric_constant": 15.762, "hse06_gap_between_levels_at_gamma_ev": 0.855, "failures": [], "structure_from_the_learned_potential": {"cubic_cell_side_angstrom": 14.247, "positions_angstrom": {"As": [[7.282, 9.65, 3.323], [9.18, 11.446, 7.721], [9.774, 6.328, 7.825], [3.711, 0.603, 12.486], [3.133, 4.318, 9.867], [0.132, 6.219, 4.95], [6.27, 8.817, 7.331], [4.754, 0.511, 7.212], [10.608, 11.98, 11.74], [12.006, 0.247, 5.853], [4.354, 11.559, 0.542], [13.204, 14.079, 12.294], [13.665, 0.237, 9.889], [5.04, 12.281, 7.175], [5.288, 12.221, 9.591], [5.314, 13.718, 1.396], [9.876, 10.184, 13.286], [13.702, 10.259, 14.159], [1.981, 11.947, 2.929], [11.166, 1.32, 12.118], [12.899, 13.374, 3.86], [5.918, 11.906, 12.892], [12.503, 11.079, 4.656], [6.013, 0.102, 13.306], [7.176, 13.665, 10.201], [7.377, 12.565, 6.381], [7.001, 6.091, 10.305], [9.679, 13.851, 13.108]], "Ge": [[8.645, 11.675, 10.222], [2.692, 12.832, 13.539], [12.841, 4.284, 4.872], [7.333, 6.731, 7.97], [10.309, 2.299, 2.974], [12.5, 6.155, 13.108], [6.356, 5.183, 2.017], [6.979, 3.966, 9.1], [2.212, 5.143, 1.508], [7.795, 11.124, 0.04], [13.885, 8.955, 7.249], [11.48, 11.032, 0.699], [0.523, 5.447, 7.289], [10.222, 6.892, 2.583], [1.275, 1.9, 5.197], [11.398, 12.61, 7.405], [10.693, 4.176, 10.924], [0.341, 10.179, 3.676], [3.325, 13.503, 10.355], [9.165, 3.603, 0.066], [4.579, 6.33, 10.187], [1.879, 7.939, 12.844], [3.277, 2.289, 3.707], [14.215, 8.663, 1.728], [4.959, 9.994, 11.007], [5.029, 7.797, 5.351]], "Te": [[14.044, 2.822, 10.326], [9.592, 0.573, 4.937], [6.361, 4.631, 6.643], [1.797, 11.627, 11.392], [12.296, 7.707, 5.585], [10.279, 4.657, 4.37], [7.425, 7.081, 4.21], [7.667, 2.598, 2.02], [11.324, 13.617, 0.923], [0.783, 13.325, 1.018], [5.061, 2.567, 10.181], [1.755, 9.343, 5.717], [2.264, 0.325, 8.208], [7.993, 0.418, 7.834], [1.067, 13.369, 5.006], [0.469, 1.884, 12.916], [13.064, 11.018, 8.655], [2.973, 4.574, 7.237], [6.805, 8.871, 0.878], [10.711, 10.154, 3.013], [3.09, 2.01, 1.081], [12.706, 8.763, 12.274], [2.475, 7.99, 1.324], [4.907, 10.277, 4.187], [0.234, 7.269, 9.148], [0.847, 5.449, 12.695], [7.651, 12.705, 2.127], [13.746, 2.486, 3.257], [11.691, 2.838, 0.021], [7.602, 9.361, 10.748], [12.875, 3.605, 7.461], [8.344, 3.056, 11.961], [8.839, 6.151, 0.308], [10.312, 6.847, 10.322], [4.329, 4.354, 14.195], [12.825, 6.413, 1.597], [9.428, 9.167, 6.576], [9.552, 3.594, 8.448], [5.051, 0.536, 4.553], [3.983, 8.47, 8.711], [3.936, 4.834, 3.774], [4.497, 7.259, 12.618], [11.095, 0.251, 9.239]]}}, "structure_relaxed_by_dft": {"cubic_cell_side_angstrom": 14.318, "positions_angstrom": {"As": [[7.315, 9.798, 3.392], [9.355, 11.524, 7.737], [9.802, 6.379, 7.905], [3.594, 0.468, 12.51], [3.071, 4.472, 9.951], [0.14, 6.228, 5.008], [6.262, 8.84, 7.372], [4.668, 0.389, 7.212], [10.796, 11.991, 11.756], [12.015, 0.334, 5.728], [4.435, 11.473, 0.436], [13.384, 0.04, 12.583], [13.846, 0.128, 10.131], [5.164, 12.254, 7.194], [5.409, 12.195, 9.632], [5.197, 13.655, 1.405], [10.009, 10.189, 13.299], [13.878, 10.26, 14.206], [2.004, 11.943, 2.941], [11.268, 1.299, 12.249], [12.975, 13.451, 3.827], [6.04, 12.04, 12.936], [12.532, 11.192, 4.699], [5.897, 0.151, 13.441], [7.287, 13.631, 10.318], [7.533, 12.7, 6.467], [6.996, 6.072, 10.413], [9.756, 13.809, 13.122]], "Ge": [[8.823, 11.682, 10.237], [2.672, 12.744, 13.595], [12.843, 4.349, 4.887], [7.351, 6.746, 8.083], [10.214, 2.534, 2.963], [12.54, 6.218, 13.114], [6.391, 5.505, 1.96], [6.967, 3.935, 9.231], [2.248, 5.113, 1.528], [7.982, 11.362, 0.017], [13.988, 9.005, 7.35], [11.618, 10.998, 0.687], [0.527, 5.424, 7.336], [10.271, 7.005, 2.426], [1.165, 1.972, 5.08], [11.549, 12.785, 7.47], [10.821, 4.165, 10.899], [0.308, 10.227, 3.761], [3.373, 13.361, 10.423], [8.982, 3.594, 14.285], [4.599, 6.419, 10.31], [1.952, 8.095, 13.061], [3.267, 2.323, 3.691], [14.275, 8.691, 1.786], [5.119, 10.044, 11.127], [5.025, 7.799, 5.372]], "Te": [[0.168, 2.681, 10.214], [9.623, 0.536, 4.771], [6.444, 4.661, 6.677], [1.791, 11.524, 11.44], [12.391, 7.748, 5.703], [10.305, 4.904, 4.372], [7.48, 7.201, 4.192], [7.518, 2.854, 2.108], [11.276, 13.56, 0.928], [0.763, 13.215, 1.021], [4.898, 2.623, 10.262], [1.76, 9.489, 5.824], [2.255, 14.072, 8.17], [7.908, 0.431, 7.984], [1.071, 13.525, 4.911], [0.383, 2.359, 12.994], [13.088, 11.025, 8.745], [3.024, 4.64, 7.316], [7.03, 9.048, 0.914], [10.808, 10.118, 3.012], [2.973, 2.055, 1.084], [12.737, 8.83, 12.338], [2.478, 8.003, 1.468], [4.876, 10.307, 4.189], [0.258, 7.247, 9.211], [0.823, 5.655, 12.667], [7.632, 12.936, 2.123], [13.664, 2.558, 3.185], [11.483, 2.827, 0.174], [7.732, 9.411, 10.816], [12.947, 3.533, 7.412], [8.437, 2.965, 11.819], [8.826, 6.174, 0.184], [10.455, 6.835, 10.412], [4.29, 4.344, 14.218], [12.887, 6.427, 1.522], [9.612, 9.221, 6.653], [9.583, 3.651, 8.465], [4.812, 0.302, 4.536], [4.037, 8.589, 8.833], [3.982, 4.861, 3.798], [4.543, 7.325, 12.778], [11.3, 0.291, 9.409]]}}, "run_times": ["melt and quench on a learned NEP in LAMMPS, and an anneal on PET-MAD-S 1.6, 6 runs (97 to 103 atoms): 1,050 to 1,149 s each on 4 vCPUs (AMD EPYC).", "r²SCAN+rVV10 relaxation in VASP, 6 runs (97 to 103 atoms): 511 to 1,363 s each on 16 vCPUs (AMD EPYC).", "r²SCAN response to a field in VASP, 4 runs (97 to 103 atoms): 2,114 to 4,054 s each on 16 vCPUs (AMD EPYC).", "r²SCAN+rVV10 force constants in VASP, 4 runs (97 to 103 atoms): 483 to 816 s each on 16 vCPUs (AMD EPYC, Intel Xeon).", "r²SCAN+rVV10 elastic constants in VASP, 6 runs (97 to 103 atoms): 776 to 1,310 s each on 16 vCPUs (AMD EPYC, Intel Xeon).", "HSE06 levels in VASP, 4 runs (97 to 103 atoms): 196 to 278 s each on 16 vCPUs (AMD EPYC).", "r²SCAN optical spectrum in VASP, 4 runs (97 to 103 atoms): 390 to 652 s each on 16 vCPUs (AMD EPYC, Intel Xeon)."]}